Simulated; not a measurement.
{"formula": "Gd2O2(CN2)", "space_group": "P-3m1", "property": "band gap and magnetic moments under pressure", "method": {"name": "r²SCAN, from cells of slightly less and more volume with the shape and atoms relaxed, at 0 K", "program": "dft", "known_error": "In our tests of r²SCAN on nine mostly stiff crystals without moments, the gap's dE/d ln V was on average 1.0 eV from the measured one and its dE/dP 7 meV per GPa, though a soft crystal's error per GPa can be many times that, and those tests say nothing of a magnet's slopes."}, "notes": ["The remaining notes are on the crystal's structure and ground state.", "The gap in r²SCAN is typically 20 to 30% too narrow, by our tests.", "r²SCAN can choose the wrong magnetic order, or give one to a crystal that really has none."], "caution": "Some of these results are doubtful; see the notes after them.", "values": {"gap_slope_with_pressure_meV_per_GPa": 39.9, "gap_slope_with_log_volume_eV": -4.93, "least_direct_gap_slope_with_log_volume_eV": null, "log_moment_slope_with_log_volume": 0.02, "hydrostatic_bulk_modulus_GPa": 124}, "structure": {"cell": {"a": 3.778, "c": 8.227}, "sites": [["Gd", "2d", "1/3", "2/3", 0.3211], ["C", "1a", 0, 0, 0], ["O", "2d", "1/3", "2/3", 0.6028], ["N", "2c", 0, 0, 0.1492]], "relaxed_in": "r²SCAN", "starting_structure": "a calculated one from the Materials Project"}, "ground_state": {"method": "r²SCAN", "program": "dft", "energy_above_hull_meV_per_atom": 0, "band_gap_eV": 4.12, "magnetic_order": "antiferromagnetic"}, "notes_on_the_results": {"notes": ["With 2% less and more volume (steps of 0.02 in ln V), and the shape and atoms relaxed, in the same magnetic order, the pressure changes by +2.58 and −2.36 GPa, which is a bulk modulus of 124 GPa. Each 1% of volume changes a by 0.37% and c by 0.26%.", "The r²SCAN gap changes by +96 meV when squeezed and by −101 meV when stretched, so dE/d ln V is −4.93 eV and dE/dP is 39.9 meV per GPa.", "The least direct gap changes by +58 meV when squeezed and by −104 meV when stretched. Those make no single slope. The squeezed side alone gives a dE/d ln V of −2.88 eV and the stretched side −5.19, and neither counts as a result.", "The integral of the spin density's size, which is 2.02 μB per atom, changes by −0.04% when squeezed and by +0.04% when stretched, so d ln m/d ln V is 0.02."]}, "run_times": {"this_property": ["r²SCAN relaxation in a fixed cell, 7 runs (14 atoms, 200 k-points, spin-polarised): from 21 s (3 steps) to 41 s (5 steps) on 16 vCPUs, summing to 3.3 min.", "r²SCAN single point with band energies, 3 runs (14 atoms, 200 k-points, spin-polarised): from 21 s to 26 s (both of those: bands at 50 k-points) on 16 vCPUs (Intel Xeon), summing to 71 s.", "Together these used 71 vCPU-minutes."]}}